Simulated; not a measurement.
{"material": "amorphous Zr₉₁Zn₉ oxide", "family": "optical oxide films and glasses", "design": {"base": "Zr", "second": "Zn", "second_percent": 9, "third": null, "third_percent": 0, "fourth": null, "fourth_percent": 0}, "nominal_atomic_percent": {"O": 65.64, "Zn": 3.09, "Zr": 31.27}, "method": "The learned potential PET-MAD-S 1.6 cooled 6 melts of about 99 atoms (starting temperature 3300 to 4100 K) at 73 to 270 K/ps, with its pressure corrected to DFT's, to 45% of their starting temperature, and then to 300 K in a few ps. r²SCAN+rVV10 then relaxed each glass's atoms and volume at 0 K. Springs kept the hot anions from pairing. So fast a quench leaves more disorder than a real glass has, and the composition may really crystallise or unmix. VASP then calculated the cells in r²SCAN+rVV10 at one k-point, without spin. A cell counts as relaxed if no force is over 0.15 eV/Å. A learned potential proposes how the ions follow a strain or a field, and directions in which it slides are pinned. That can leave one cell's modulus a fifth too high. The moduli are Voigt's averages, an upper bound. Neighbours are counted within 1.32 times the cation's usual distance to its three nearest anions, and their means are over the cations. The mean bond length averages each kind of bond's median. The formation energy is from the elements' crystals and molecules, whose runs had their own cutoff and k-meshes, with no correction. The electrons' responses are plain r²SCAN's. The spectrum is of independent electrons on a finer mesh, with the empty bands raised by HSE06's shift. Tauc's line is fitted where α is 30,000 to 200,000 per cm, and no gap is given where it ends well below the cells' lowest transitions. The index is at 633 nm, from ε∞ in a finite field, with that spectrum's dispersion.", "check_against_measurements": {"summary": "Against measurements on dense films and bulk glasses of oxides and oxynitrides, this method's mean error, and its root-mean-square error in a change, were: density 1% low and 5% (45 cases); Young's modulus 18% low and 21% (29 cases); index 1% high and 3% (34 cases); dielectric constant κ 3% low and 37% (76 cases); Tauc gap 13% low and 23% (31 cases, and 1 with no value). Over amorphous materials of all sorts, they were 1% high and 2% for 50 bond lengths, and 1% high and 13% for 53 coordination numbers. No formation energy or thermal conductivity was compared.", "properties": {"density": {"bar": "met", "least_change_taken_as_resolved": "12%"}, "Young's modulus": {"bar": "missed, with an error in a change of 21% (23% among films), against a bar of 11% and 64% for predicting no change", "least_change_taken_as_resolved": "26%"}, "refractive index": {"bar": "missed, with an error in a change of 4.1% among films, against a bar of 3.5% and 19% for predicting no change", "least_change_taken_as_resolved": "7%"}, "dielectric constant κ": {"bar": "missed, with an error in a change of 37% (45% among films), against a bar of 15% and 90% for predicting no change", "least_change_taken_as_resolved": "57%"}, "Tauc gap": {"bar": "missed, with an error in a change of 23%, against a bar of 9% and 39% for predicting no change", "least_change_taken_as_resolved": "26%"}, "mean bond length": {"bar": "missed, with an error in a change of 2.7% among films, against a bar of 2% and 22% for predicting no change", "least_change_taken_as_resolved": "4%"}, "mean coordination number": {"bar": "missed, with an error in a change of 13% (15% among films), against a bar of 10% and 69% for predicting no change", "least_change_taken_as_resolved": "17%"}}}, "known_limit": "In the comparison with measurements, five of nine films with much La or Zr had a calculated κ of 1.6 to 1.8 times the measured one, though two of LaLuO₃ had a third too little. So a rise in κ that comes from adding either may not be real.", "density_g_per_cm3": {"mean": 5.539, "standard_error": 0.043, "cells": 6}, "youngs_modulus_gpa": {"mean": 129.962, "standard_error": 3.715, "cells": 6}, "refractive_index": {"mean": 2.191, "standard_error": 0.013, "cells": 4}, "static_dielectric_constant": {"mean": 22.742, "standard_error": 0.76, "cells": 4}, "tauc_gap_ev": {"mean": 5.119, "standard_error": 0.029, "cells": 4}, "mean_coordination": {"mean": 6.319, "standard_error": 0.054, "cells": 6}, "mean_bond_length_angstrom": {"mean": 2.121, "standard_error": 0.006, "cells": 6}, "formation_energy_ev_per_atom": {"mean": -3.532, "standard_error": 0.005, "cells": 6}, "reuss_lower_bound_on_youngs_modulus_gpa": 114.564, "neighbours": {"O": {"Zn": {"number": 0.208, "median_distance_angstrom": 2.012}, "Zr": {"number": 3.097, "median_distance_angstrom": 2.128}}, "Zn": {"O": {"number": 4.5, "median_distance_angstrom": 2.012}}, "Zr": {"O": {"number": 6.495, "median_distance_angstrom": 2.128}}}, "spectrum": {"note": "Near and below the gap it includes the defect states that so fast a quench leaves.", "photon_energy_ev": [4.1, 4.6, 5.1, 5.6, 6.1, 6.6, 7.1, 7.6, 8.1], "epsilon_2": [0.0, 0.0, 0.053, 0.465, 1.797, 3.738, 5.263, 6.12, 6.257]}, "notes_on_the_results": {"remarks": ["1 of the 6 melts showed Bragg peaks at first, and ended amorphous only when cooled again, faster.", "HSE06's highest filled and lowest empty levels at Γ, which may be a defect's, lie 4.94, 5.00, 4.97, 5.06 eV apart in the cells. It puts the six levels on each side of the gap 1.14 eV further apart, on average, than r²SCAN does.", "Tauc's line is fitted to the cells' mean r²SCAN spectrum of independent electrons, raised by that much, where α is 30,000 to 200,000 cm⁻¹. α first reaches 10,000 cm⁻¹ at 5.25 eV and 100,000 cm⁻¹ at 5.85 eV.", "The cells' own indices are 2.177, 2.213, 2.212, 2.162, and those cells' mean density is 5.564 g/cm³."]}, "run_times": ["melt and quench on the learned potential PET-MAD-S 1.6 (with VASP's single points, to correct its pressure), 6 runs (99 atoms): 5,848 to 8,076 s each on 4 vCPUs (AMD EPYC).", "r²SCAN+rVV10 relaxation in VASP, 6 runs (99 atoms): 771 to 1,476 s each on 16 vCPUs (AMD EPYC, Intel Xeon).", "r²SCAN response to a field in VASP, 4 runs (99 atoms): 1,077 to 1,528 s each on 16 vCPUs (AMD EPYC, Intel Xeon).", "r²SCAN+rVV10 force constants in VASP, 4 runs (99 atoms): 791 to 1,233 s each on 16 vCPUs (AMD EPYC, Intel Xeon).", "r²SCAN+rVV10 elastic constants in VASP, 6 runs (99 atoms): 1,089 to 2,012 s each on 16 vCPUs (AMD EPYC, Intel Xeon).", "HSE06 levels in VASP, 4 runs (99 atoms): 170 to 294 s each on 16 vCPUs (AMD EPYC, Intel Xeon).", "r²SCAN optical spectrum in VASP, 4 runs (99 atoms): 529 to 1,361 s each on 16 vCPUs (AMD EPYC, Intel Xeon)."]}